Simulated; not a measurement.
{"formula": "KNbO3", "space_group": "Amm2", "property": "band gap under pressure", "method": {"name": "r²SCAN, from cells of slightly less and more volume with the shape and atoms relaxed, at 0 K", "program": "dft", "known_error": "In our tests of r²SCAN on nine mostly stiff crystals without moments, the gap's dE/d ln V was on average 1.0 eV from the measured one and its dE/dP 7 meV per GPa, though a soft crystal's error per GPa can be many times that."}, "notes": ["The remaining notes are on the crystal's structure and ground state.", "The gap in r²SCAN is typically 20 to 30% too narrow, by our tests."], "caution": "Some of these results are doubtful; see the notes after them.", "structure": {"cell": {"a": 3.966, "b": 5.716, "c": 5.742}, "sites": [["K", "2a", 0, 0, 0], ["Nb", "2b", 0.5, 0, 0.4854], ["O", "2a", 0, 0, 0.5226], ["O", "4e", 0.5, 0.2463, 0.2703]], "relaxed_in": "r²SCAN", "starting_structure": "a measured one from the Crystallography Open Database"}, "values": {"gap_slope_with_pressure_meV_per_GPa": -42.3, "gap_slope_with_log_volume_eV": 5.08, "least_direct_gap_slope_with_log_volume_eV": 6.02, "hydrostatic_bulk_modulus_GPa": 120}, "measured": ["The measured bulk modulus is 142 GPa, by x-ray diffraction (quoted by Errandonea and Moya, arXiv:cond-mat/9707309, 1997).", "A bulk modulus that is fitted to volumes under pressure depends on how fast the fit lets it rise with pressure, and can be off by several per cent. At room temperature it also tends to lie below its value at 0 K.", "Measured: bulk modulus 143 GPa (orthorhombic, 300 K, isothermal, Murnaghan fit up to 12 GPa, X-ray diffraction under pressure).", "Measured: bulk modulus 138 GPa (perovskite).", "Measured: bulk modulus 143 GPa (orthorhombic, 300 K, isothermal, Murnaghan fit to 12 GPa, high-pressure X-ray diffraction)."], "ground_state": {"method": "r²SCAN", "program": "dft", "energy_above_hull_meV_per_atom": 0, "band_gap_eV": 2.5, "magnetic_order": "none"}, "notes_on_the_results": {"notes": ["With 2% less and more volume (steps of 0.02 in ln V), and the shape and atoms relaxed, the pressure changes by +2.66 and −2.15 GPa, which is a bulk modulus of 120 GPa. Each 1% of volume changes a by 0.11%, b by 0.41% and c by 0.48%.", "The r²SCAN gap changes by −99 meV when squeezed and by +105 meV when stretched, so dE/d ln V is 5.08 eV and dE/dP is −42.3 meV per GPa.", "The least direct gap changes by −130 meV when squeezed and by +111 meV when stretched, so its dE/d ln V is 6.02 eV and its dE/dP is −50.1 meV per GPa.", "Its elastic constants didn't settle whether the structure is mechanically stable, and these results are for it with its symmetry kept."]}, "run_times": {"this_property": ["r²SCAN relaxation in a fixed cell, 8 runs (5 atoms, 600 k-points): from 12 s (1 step) to 22 s (4 steps) on 4 vCPUs (AMD EPYC), summing to 2.4 min.", "r²SCAN single point with band energies, 3 runs (5 atoms, 128 k-points, bands at 76 k-points): 8 s each on 4 vCPUs (AMD EPYC), summing to 24 s.", "Together these used 11 vCPU-minutes."]}}